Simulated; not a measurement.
{"series": "Ions by the loss of Cl from PFₙCl, in the gas", "what_changes": "the number of F ligands, n", "about": "These values are gathered from the members' own records, and the series may have further members that aren't given here. A pair of members is compared in the methods that have both. The methods disagree on it if two put it in opposite orders, each by more than any stated margin, and it's otherwise too close to tell if one is within that margin. Signs are counted likewise. A percentage is null where the mean size is within the margin. Agreement between methods doesn't show that they're right.", "quantities": [{"quantity": "the threshold at 0 K of dissociative attachment, with the electron on what is lost, in eV", "methods_and_checks": ["A threshold is the least energy that an electron has to bring for the parts at rest, with no barrier or resonance calculated, and a negative one means that the step gives out energy. Single points in PySCF, in a triple-zeta basis with diffuse functions (quadruple zeta for CCSD(T)), on ωB97X-D3(BJ) structures, with a shared spin–orbit shift and, unless the value is vertical, zero-point energy. A member may never have been made. Each ion has the lowest form that any start reached. Other isomers weren't searched for, and may lie lower. Thresholds of attachment aren't checked against measurements."], "members": [{"member": "e⁻ + PCl → P + Cl⁻", "ωB97M-V": -0.15, "PBE0-D3(BJ)": -0.05, "r²SCAN-D4": -0.07, "B2GP-PLYP-D3(BJ)": -0.24, "CCSD(T)": -0.33}, {"member": "e⁻ + PFCl → PF + Cl⁻", "ωB97M-V": 0.01, "PBE0-D3(BJ)": 0.04, "r²SCAN-D4": 0.01, "B2GP-PLYP-D3(BJ)": -0.09, "CCSD(T)": -0.11}, {"member": "e⁻ + PF2Cl → PF2 + Cl⁻", "ωB97M-V": 0.16, "PBE0-D3(BJ)": 0.13, "r²SCAN-D4": 0.11, "B2GP-PLYP-D3(BJ)": 0.07, "CCSD(T)": 0.14}], "agreement": {"margin": 0.05, "all methods": {"on_each_member's_sign": {"agree": 1, "disagree": 0, "too_close_to_tell": 2}, "on_each_pair's_order": {"agree": 3, "disagree": 0}}, "PBE0-D3(BJ) against ωB97M-V": {"on_each_member's_sign": {"agree": 1, "disagree": 0, "too_close_to_tell": 2}, "on_each_pair's_order": {"agree": 3, "disagree": 0}, "mean_difference": 0.0333, "mean_absolute_difference_as_percent_of_the_mean_size": 50.0, "mean_absolute_difference_in_changes_between_members_as_percent_of_their_mean_size": 41.9}, "r²SCAN-D4 against ωB97M-V": {"on_each_member's_sign": {"agree": 2, "disagree": 0, "too_close_to_tell": 1}, "on_each_pair's_order": {"agree": 3, "disagree": 0}, "mean_difference": 0.01, "mean_absolute_difference_as_percent_of_the_mean_size": 40.6, "mean_absolute_difference_in_changes_between_members_as_percent_of_their_mean_size": 41.9}, "B2GP-PLYP-D3(BJ) against ωB97M-V": {"on_each_member's_sign": {"agree": 2, "disagree": 0, "too_close_to_tell": 1}, "on_each_pair's_order": {"agree": 3, "disagree": 0}, "mean_difference": -0.0933, "mean_absolute_difference_as_percent_of_the_mean_size": 87.5, "mean_absolute_difference_in_changes_between_members_as_percent_of_their_mean_size": 3.2}, "CCSD(T) against ωB97M-V": {"on_each_member's_sign": {"agree": 2, "disagree": 0, "too_close_to_tell": 1}, "on_each_pair's_order": {"agree": 3, "disagree": 0}, "mean_difference": -0.107, "mean_absolute_difference_as_percent_of_the_mean_size": 100.0, "mean_absolute_difference_in_changes_between_members_as_percent_of_their_mean_size": 51.6}}}, {"quantity": "the threshold at 0 K of dissociative ionisation, in eV", "methods_and_checks": ["A threshold is the least energy that an electron has to bring for the parts at rest, with no barrier or resonance calculated, and a negative one means that the step gives out energy. Single points in PySCF, in a triple-zeta basis with diffuse functions (quadruple zeta for CCSD(T)), on ωB97X-D3(BJ) structures, with a shared spin–orbit shift and, unless the value is vertical, zero-point energy. A member may never have been made. Each ion has the lowest form that any start reached. Other isomers weren't searched for, and may lie lower. The check that follows covers only the members that are marked as within it. On 16 measured thresholds of dissociative ionisation (of halomethanes, three hydrides and three carbonyls), ωB97M-V is off by a mean of 0.25 eV (2.1%), which passes the limit of 3% that was set beforehand, as do its trends."], "members": [{"member": "e⁻ + PCl → P⁺ + Cl + 2 e⁻", "ωB97M-V": 13.69, "PBE0-D3(BJ)": 13.99, "r²SCAN-D4": 14.12, "B2GP-PLYP-D3(BJ)": 13.62, "CCSD(T)": 13.68}, {"member": "e⁻ + PF2Cl → PF2⁺ + Cl + 2 e⁻", "ωB97M-V": 12.48, "PBE0-D3(BJ)": 12.67, "r²SCAN-D4": 12.71, "B2GP-PLYP-D3(BJ)": 12.45, "CCSD(T)": 12.48}], "agreement": {"margin": 0.05, "all methods": {"on_each_member's_sign": {"agree": 2, "disagree": 0}, "on_each_pair's_order": {"agree": 1, "disagree": 0}}, "PBE0-D3(BJ) against ωB97M-V": {"on_each_member's_sign": {"agree": 2, "disagree": 0}, "on_each_pair's_order": {"agree": 1, "disagree": 0}, "mean_difference": 0.245, "mean_absolute_difference_as_percent_of_the_mean_size": 1.9, "mean_absolute_difference_in_changes_between_members_as_percent_of_their_mean_size": 9.1}, "r²SCAN-D4 against ωB97M-V": {"on_each_member's_sign": {"agree": 2, "disagree": 0}, "on_each_pair's_order": {"agree": 1, "disagree": 0}, "mean_difference": 0.33, "mean_absolute_difference_as_percent_of_the_mean_size": 2.5, "mean_absolute_difference_in_changes_between_members_as_percent_of_their_mean_size": 16.5}, "B2GP-PLYP-D3(BJ) against ωB97M-V": {"on_each_member's_sign": {"agree": 2, "disagree": 0}, "on_each_pair's_order": {"agree": 1, "disagree": 0}, "mean_difference": -0.05, "mean_absolute_difference_as_percent_of_the_mean_size": 0.4, "mean_absolute_difference_in_changes_between_members_as_percent_of_their_mean_size": 3.3}, "CCSD(T) against ωB97M-V": {"on_each_member's_sign": {"agree": 2, "disagree": 0}, "on_each_pair's_order": {"agree": 1, "disagree": 0}, "mean_difference": -0.005, "mean_absolute_difference_as_percent_of_the_mean_size": 0.0, "mean_absolute_difference_in_changes_between_members_as_percent_of_their_mean_size": 0.8}}}, {"quantity": "the threshold at 0 K of dissociative attachment, with the electron on what remains, in eV", "methods_and_checks": ["A threshold is the least energy that an electron has to bring for the parts at rest, with no barrier or resonance calculated, and a negative one means that the step gives out energy. Single points in PySCF, in a triple-zeta basis with diffuse functions (quadruple zeta for CCSD(T)), on ωB97X-D3(BJ) structures, with a shared spin–orbit shift and, unless the value is vertical, zero-point energy. A member may never have been made. Each ion has the lowest form that any start reached. Other isomers weren't searched for, and may lie lower. Thresholds of attachment aren't checked against measurements."], "members": [{"member": "e⁻ + PCl → P⁻ + Cl", "ωB97M-V": 2.65, "PBE0-D3(BJ)": 2.71, "r²SCAN-D4": 2.74, "B2GP-PLYP-D3(BJ)": 2.61, "CCSD(T)": 2.51}, {"member": "e⁻ + PF2Cl → PF2⁻ + Cl", "ωB97M-V": 2.98, "PBE0-D3(BJ)": 3.02, "r²SCAN-D4": 3.1, "B2GP-PLYP-D3(BJ)": 2.93, "CCSD(T)": 2.92}], "agreement": {"margin": 0.05, "all methods": {"on_each_member's_sign": {"agree": 2, "disagree": 0}, "on_each_pair's_order": {"agree": 1, "disagree": 0}}, "PBE0-D3(BJ) against ωB97M-V": {"on_each_member's_sign": {"agree": 2, "disagree": 0}, "on_each_pair's_order": {"agree": 1, "disagree": 0}, "mean_difference": 0.05, "mean_absolute_difference_as_percent_of_the_mean_size": 1.8, "mean_absolute_difference_in_changes_between_members_as_percent_of_their_mean_size": 6.1}, "r²SCAN-D4 against ωB97M-V": {"on_each_member's_sign": {"agree": 2, "disagree": 0}, "on_each_pair's_order": {"agree": 1, "disagree": 0}, "mean_difference": 0.105, "mean_absolute_difference_as_percent_of_the_mean_size": 3.7, "mean_absolute_difference_in_changes_between_members_as_percent_of_their_mean_size": 9.1}, "B2GP-PLYP-D3(BJ) against ωB97M-V": {"on_each_member's_sign": {"agree": 2, "disagree": 0}, "on_each_pair's_order": {"agree": 1, "disagree": 0}, "mean_difference": -0.045, "mean_absolute_difference_as_percent_of_the_mean_size": 1.6, "mean_absolute_difference_in_changes_between_members_as_percent_of_their_mean_size": 3.0}, "CCSD(T) against ωB97M-V": {"on_each_member's_sign": {"agree": 2, "disagree": 0}, "on_each_pair's_order": {"agree": 1, "disagree": 0}, "mean_difference": -0.1, "mean_absolute_difference_as_percent_of_the_mean_size": 3.6, "mean_absolute_difference_in_changes_between_members_as_percent_of_their_mean_size": 24.2}}}]}